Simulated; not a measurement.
{"formula": "MgC2O4·2H2O", "space_group": "Fddd", "property": "refractive index and optical absorption", "method": {"name": "r²SCAN+rVV10 by independent particles, moved to HSE06's gap, without excitons, local fields, phonons or spin–orbit coupling", "program": "dft", "known_error": "In our tests on 54 crystals with direct gaps over 1.2 eV, it missed the refractive index measured below the gap by 3% on average, while Abbe numbers were about a quarter too high, and absorption near the edge was often only half the measured."}, "notes": ["Local fields would lower the index and the absorption most for light polarised perpendicular to its chains.", "Coordinates of k are in the reciprocal axes of the conventional cell.", "The remaining notes are on the crystal's structure and ground state.", "The gap in r²SCAN+rVV10 is typically 20 to 30% too narrow, by our tests."], "values": {"refractive_index_at_long_wavelengths": 1.53, "electronic_permittivity": 2.33, "refractive_index_at_589_nm": 1.54, "refractive_index_at_589_nm_by_polarisation": {"along a": 1.66, "along b": 1.41, "along c": 1.54}, "birefringence_at_long_wavelengths": 0.234, "birefringence_at_589_nm": 0.251, "abbe_number": 57, "onset_of_direct_absorption_at_1_per_μm_eV": 5.82, "onset_above_band_gap_eV": 0.2, "onset_of_direct_absorption_at_10_per_μm_eV": 6.18, "direct_absorption_at_589_nm_per_μm": 0, "efficiency_of_an_ideal_solar_cell_0.5_μm_thick_by_direct_absorption_percent": 0.0}, "structure": {"origin_choice": 2, "cell": {"a": 5.388, "b": 12.239, "c": 15.294}, "sites": [["Mg", "8a", 0.125, 0.125, 0.125], ["H", "32h", 0.1054, 0.3366, 0.0728], ["C", "16g", 0.125, 0.125, 0.574], ["O", "16f", 0.125, 0.2915, 0.125], ["O", "32h", 0.0828, 0.3723, 0.7872]], "relaxed_in": "r²SCAN+rVV10", "starting_structure": "a measured one from the Crystallography Open Database"}, "ground_state": {"method": "r²SCAN+rVV10", "program": "dft", "energy_above_hull_meV_per_atom": 40, "magnetic_order": "none"}, "notes_on_the_results": {"notes": ["Every transition is moved up by 1.37 eV, which makes the least direct gap 5.79 eV, as in HSE06. The band gap in HSE06 is 5.62 eV, and without phonons nothing is absorbed between the two.", "The transition across r²SCAN+rVV10's least direct gap, at a point near k = (0.32, 1, 1), is weak: its Kane energy 2|p|²/m is 0.03 eV, as a mean over polarisations (0.00 along a, 0.00 along b and 0.10 along c). The first transition at that point whose mean Kane energy is 1 eV or more lies 1.29 eV higher.", "The polarisations' onsets lie close together: their spread, from where one reaches 1 per μm to where all do, is 0.07 eV.", "Up to 13 eV, the mean ε₂, smoothed, has peaks of 0.95 at 6.5 eV, 1.7 at 7.4 eV, 2.7 at 9.6 eV and 2.8 at 10.5 eV.", "The onsets share the error of HSE06's gap. In our tests on crystals other than halides to which it gave 4 to 6 eV, HSE06 missed 14 measured band gaps by 0.4 eV on average, nearly always too narrow, and 28 edges of absorption by as much, either way."]}, "run_times": {"this_property": ["HSE06 single point with band energies (26 atoms, 24 k-points, bands at 1 k-point): 17 s on 16 vCPUs (AMD EPYC).", "r²SCAN+rVV10 single point with independent-particle optics, 2 runs (26 atoms, 81 k-points): 28 s (1 k-point for the optics, 40 empty bands) and 3.2 min (63 empty bands) on 4 vCPUs (AMD EPYC).", "Together these used 19 vCPU-minutes."]}}